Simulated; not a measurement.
{"formula": "Mg2PdAu", "space_group": "P4/mmm", "property": "relaxed structure and formation energy", "method": {"name": "r²SCAN", "program": "dft", "known_error": "On alloys and other crystals with few anions or none in our tests, it missed measured formation enthalpies by 0.05 eV per atom and volumes by 1.5% on average. Its competing phases and elements may have used any of our builds. Put on one zero, their energies agreed within 0.13 meV per atom in nine of ten, but about one magnetic run in fifty ended in another state."}, "notes": ["A learned potential took the relaxation's first steps, and DFT finished it. No distortion of lower symmetry was looked for, except any that an order of spins or orbitals brings, so the crystal may be unstable against one.", "The values with spin–orbit coupling rest on a further run, with no atom moved. All the others leave it out.", "The hull is built from a list of measured and predicted phases of these elements, in the same method. Most of those were relaxed by a learned potential and then loosely by DFT, which in a few left the potential's cell as it was.", "In our tests the cohesive energies of 22 transition metals missed by 0.4 eV per atom on average, and a compound carries its elements' errors in proportion.", "The states at the Fermi level are averaged over about 0.1 eV.", "The formation energy is relative to hcp Mg, fcc Pd (ferromagnetic in r²SCAN, unlike the real metal; the moments lower that metal by about 10 meV per Pd atom) and fcc Au."], "caution": "Some of these results are doubtful; see the notes after them.", "values": {"formation_energy_eV_per_atom": -0.666, "energy_above_hull_meV_per_atom": 1, "cohesive_energy_eV_per_atom": 3.4, "band_gap_eV": 0.0, "states_at_fermi_level_per_eV_per_atom": 0.3, "unenhanced_sommerfeld_coefficient_mJ_per_K2_per_mol_of_atoms": 0.7, "density_g_per_cm3": 8.81, "volume_Å3_per_atom": 16.59, "magnetic_order": "none", "formation_energy_with_spin_orbit_eV_per_atom": -0.669, "band_gap_with_spin_orbit_eV": 0.0, "states_at_fermi_level_with_spin_orbit_per_eV_per_atom": 0.3, "dimensions_of_bonding": 3, "is_polar": false, "nearest_neighbours_Å": {"Mg–Au": 2.78, "Mg–Pd": 2.78}, "neighbours": {"Mg": "4 Pd at 2.78 Å, 4 Au at 2.78 Å and 6 Mg (4 at 3.19 and 2 at 3.27 Å)", "Pd": "8 Mg at 2.78 Å, 4 Au at 3.19 Å and 2 Pd at 3.27 Å", "Au": "8 Mg at 2.78 Å, 4 Pd at 3.19 Å and 2 Au at 3.27 Å"}, "lowest_mixture_of_other_formulas": [{"formula": "Mg4PdAu3", "space_group": "R-3m", "share_of_atoms": 0.667, "formation_energy_eV_per_atom": -0.642, "structure_is_from": "Alexandria"}, {"formula": "MgPd", "space_group": "Pm-3m", "share_of_atoms": 0.333, "formation_energy_eV_per_atom": -0.717, "structure_is_from": "the Materials Project"}], "energy_above_that_mixture_meV_per_atom": 1}, "structure": {"cell": {"a": 4.505, "c": 3.27}, "sites": [["Mg", "2e", 0, 0.5, 0.5], ["Pd", "1a", 0, 0, 0], ["Au", "1c", 0.5, 0.5, 0]], "relaxed_in": "r²SCAN", "before_relaxation": {"source": "a calculated one from the Open Quantum Materials Database", "space_group": "P4/mmm", "cell": {"a": 4.503, "c": 3.335}, "sites": [["Mg", "2e", 0, 0.5, 0.5], ["Pd", "1a", 0, 0, 0], ["Au", "1c", 0.5, 0.5, 0]]}}, "notes_on_the_results": {"notes": ["Another structure of this formula, one from the Materials Project in space group Fm-3m, lies 2 meV per atom below the crystal, which counts as a tie, and has nearly the same volume.", "No lower state came from starting with parallel spins."]}, "run_times": {"relaxation_and_ground_state": ["The learned potential PET-MAD, first guess at the structure, which DFT may not use (4 atoms): 11 s on 4 vCPUs (Intel Xeon).", "r²SCAN single point, 4 runs (4 atoms): from 8 s (448 k-points, light settings) to 11 s (448 k-points, spin-polarised, light settings) on 4 vCPUs (Intel Xeon), summing to 37 s.", "r²SCAN relaxation (4 atoms, 588 k-points, 4 steps): 12 s on 4 vCPUs (Intel Xeon).", "r²SCAN relaxation (4 atoms, 3,146 k-points, 7 steps): 7 s on 16 vCPUs (AMD EPYC).", "r²SCAN single point with band energies (4 atoms, 648 k-points, bands at 312 k-points): 12 s on 4 vCPUs (Intel Xeon).", "r²SCAN single point with density of states (4 atoms, 2,662 k-points): 29 s on 4 vCPUs (Intel Xeon).", "r²SCAN+SOC single point with density of states (4 atoms, 2,662 k-points): 10 s on 16 vCPUs (AMD EPYC).", "Together these used 11 vCPU-minutes."]}}